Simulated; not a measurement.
{"formula": "Sr4N2Se", "space_group": "Cmcm", "property": "effective masses", "method": {"name": "r²SCAN without spin–orbit coupling or phonons, as the bare bands' conductivity masses, averaged over each edge's carriers at 300 K", "program": "The DFT code and BoltzTraP2 26.3.1", "known_error": "In our tests against HSE06 with spin–orbit coupling, r²SCAN's mean masses were 8% off for the electrons of 12 semiconductors and 13% off for the holes of nine, which were mostly too light."}, "notes": ["A carrier's mass is the harmonic mean over directions.", "The distance to the next band is the least at one k-point, among the states within 0.1 eV of the edge.", "Coordinates of k are in the reciprocal axes of the conventional cell."], "values": {"electron_mass_mₑ": 0.34, "electron_masses_by_direction_mₑ": {"along b": 0.33, "along c": 0.34, "along a": 0.35}, "electron_density_of_states_mass_mₑ": 0.32, "effective_density_of_conduction_states_at_300_K_per_cm3": 4.5e+18, "conduction_bottom_at": "Γ", "distance_to_the_next_conduction_band_eV": 0.54, "hole_mass_mₑ": 1.4, "hole_masses_by_direction_mₑ": {"along a": 0.7, "along b": 2.4, "along c": 3.6}, "hole_density_of_states_mass_mₑ": 1.7, "effective_density_of_valence_states_at_300_K_per_cm3": 5.4e+19, "valence_top_at": "zone-boundary point k = (0, 1, 0)", "distance_to_the_next_valence_band_eV": 0.0}, "structure": {"cell": {"a": 3.988, "b": 13.075, "c": 12.942}, "sites": [["Sr", "4a", 0, 0, 0], ["Sr", "4c", 0, 0.4362, 0.25], ["Sr", "8f", 0, 0.2651, 0.6028], ["N", "8f", 0, 0.3615, 0.0676], ["Se", "4c", 0, 0.1081, 0.25]], "relaxed_in": "r²SCAN", "starting_structure": "a calculated one from the Alexandria database"}, "ground_state": {"method": "r²SCAN", "program": "dft", "energy_above_hull_meV_per_atom": 29, "magnetic_order": "none"}, "notes_on_the_results": {"notes": ["The remaining notes are on the crystal's structure and ground state.", "At its size, the gap in r²SCAN is typically 20 to 40% too narrow, by our tests, and can be under half the real one."]}, "run_times": {"this_property": ["r²SCAN single point with band energies, 6 runs (14 atoms, 80 k-points): from 5 s (bands at 39 k-points) to 54 s (bands at 187 k-points) on 16 vCPUs, summing to 2.4 min.", "BoltzTraP2, band interpolation and Boltzmann transport (14 atoms, 8 bands, 408 irreducible k-points): 16 s on 4 vCPUs (AMD EPYC).", "Together these used 39 vCPU-minutes."]}}